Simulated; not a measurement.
{"formula": "ScZn2Al", "space_group": "P4/mmm", "property": "orbital make-up of the electronic states", "method": {"name": "r²SCAN, with Löwdin's projections of the states", "program": "our DFT code", "known_error": "In our tests on 61 crystals, our DFT code and VASP agreed within 0.05 eV on a centre and 1 point on a share nine times in ten, but another choice of orbitals often changes a share by 10 to 60% of itself, and typically moves a centre by 0.1 eV, or by 0.3 for an early metal's d and 0.7 for a metal's p."}, "notes": ["Our DFT code projects the states on free atoms' orbitals, made orthogonal by Löwdin's method, and our own script averages over energy, so counts and shares are approximate.", "A shell's centre is the mean energy of the middle 80% of its filled states, over all its element's atoms, and its marks are the means around their 10% and 90% points. Its count includes its share of the bonds, so a formally empty shell has one too.", "In our tests against measurement (in arXiv:1505.05245 and arXiv:2007.11150), r²SCAN put the d states of Zn and Cd 1.6 to 3.2 eV too high.", "Energies are from the Fermi level, and states are counted down to −17 eV. A shell may have gaps between its marks, so its centre is a mean and needn't be a level. Weight in a distant band can pull a mark far out, and the centre too.", "Densities of states are of both spins, and are converged to about 5%, except beside narrow peaks and in dips. Those at the Fermi level are averaged over about 0.1 eV, so beside a steep edge they take in its tail.", "The rest of the states lies in shells that aren't named, such as most elements' outer s, or in no orbital, as between the atoms. Most metals' empty p shells aren't projected on, so their neighbours' counts and shares take in part of that weight.", "The d shell of Sc is wide enough to take in part of the neighbours' states, so its weight in the filled states and at the Fermi level can be too high."], "structure": {"cell": {"a": 4.07, "c": 3.997}, "sites": [["Sc", "1a", 0, 0, 0], ["Zn", "2e", 0, 0.5, 0.5], ["Al", "1c", 0.5, 0.5, 0]], "relaxed_in": "r²SCAN", "starting_structure": "a calculated one from the Alexandria database"}, "values": {"filled_shells": {"Sc 3d": {"electrons_per_atom": 2.3, "centre_eV": -1.52, "lower_mark_eV": -5.2, "upper_mark_eV": -0.2}, "Zn 3d": {"electrons_per_atom": 9.9, "centre_eV": -7.23, "lower_mark_eV": -7.5, "upper_mark_eV": -6.9}, "Al 3p": {"electrons_per_atom": 2.9, "centre_eV": -2.84, "lower_mark_eV": -6.8, "upper_mark_eV": -0.5}}, "states_at_the_fermi_level_per_eV_per_atom": 0.58, "mean_states_per_eV_per_atom_in_ranges_from_the_fermi_level": {"−1.5 to 0 eV": 0.54, "−0.3 to 0 eV": 0.63, "0 to 0.3 eV": 0.47, "0 to 1.5 eV": 0.34}, "shares_at_the_fermi_level_percent": {"Sc 3d": 55, "Al 3p": 22, "Zn 3d": 2, "the rest": 21}, "states_at_the_fermi_level_per_eV_per_atom_of_its_element": {"Sc 3d": 1.29, "Zn 3d": 0.021, "Al 3p": 0.5}}, "ground_state": {"method": "r²SCAN", "program": "our DFT code", "energy_above_hull_meV_per_atom": 52, "magnetic_order": "none"}, "notes_on_the_results": {"notes": ["Within 1.5 eV of the Fermi level the density of states, per eV and atom and averaged over about 0.1 eV, is highest (0.64) at −0.10 eV. It stays above half of that from −2.43 to +0.42 eV, which reaches beyond those 1.5 eV. Within 1.5 eV of the Fermi level it is lowest (0.27) at the upper end of that range."]}, "run_times": {"this_property": ["Our DFT code, r²SCAN single point with density of states (4 atoms, 9×9×9 k-mesh, 4,352-point k-mesh for the density of states): 29 s on 4 vCPUs (Intel Xeon)."]}}